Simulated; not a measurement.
{"formula": "Cu2InAlSe4", "space_group": "I-42m", "property": "point defect", "of": {"defect": "Sn on In's site"}, "method": {"name": "HSE06 supercell at one k-point, with the atoms held where r²SCAN left them after a search in PBEsol, and corrected for its size", "program": "VASP 6.6.1, with our DFT code for the band gap and the permittivities, and pydefect 0.10.1 for the correction"}, "notes": ["Only the nearest neighbours are listed, so longer bonds may be left out.", "The remaining notes are on the crystal's structure and ground state.", "r²SCAN puts Cu's and Ag's filled d levels too high, so such a compound's gap is typically 0.6 to 1.1 eV too narrow, and can close."], "caution": "Some of these results are doubtful; see the notes after them.", "structure": {"cell": {"a": 5.694, "c": 11.354}, "sites": [["Cu", "4d", 0, 0.5, 0.25], ["In", "2a", 0, 0, 0], ["Al", "2b", 0, 0, 0.5], ["Se", "8i", 0.2341, 0.2341, 0.3673]], "relaxed_in": "r²SCAN", "starting_structure": "a calculated one from the Alexandria database"}, "values": {"host_band_gap_eV": 1.18, "stable_charges": [1, 0, -1], "transition_levels": [{"charges": "+1/0", "above_valence_band_eV": 0.82, "below_conduction_band_eV": 0.35}, {"charges": "0/-1", "above_valence_band_eV": 1.15, "below_conduction_band_eV": 0.03}]}, "ground_state": {"method": "r²SCAN", "program": "our DFT code", "energy_above_hull_meV_per_atom": 5, "magnetic_order": "none"}, "notes_on_the_results": {"notes": ["Charges from +1 to −1 were calculated, in a supercell of 48 atoms whose images lie 10.6 Å apart. There, at one mean-value k-point, away from Γ, VASP relaxed eleven defect structures with PBEsol, and then, with r²SCAN, the best at each charge that the defect held. A relaxation stops, often at its first step in the second functional, once it is predicted to gain under 4 meV more in the first or 8 meV in the second, and that gain is counted. One that runs out of steps may have up to 50 meV left. The size correction (after Kumagai and Oba) uses a static permittivity of 9.9 to 10.8 by axis, from our DFT code's perturbation theory with r²SCAN. That functional gives this crystal a direct gap of only 0.43 eV, so the permittivity is a rough one, from a coarse k-mesh that avoids the points of high symmetry.", "VASP then ran HSE06 on three of the defect's structures and on the perfect cell, with the atoms held. Those are the states that were stable in r²SCAN or might become so, and the hybrid hasn't tested any other charge. The valence-band top is the perfect cell's highest level, moved by r²SCAN's step from its k-point to the true top, and the gap of 1.2 eV is HSE06's by our DFT code.", "As the Fermi level rises through the gap, the defect's charge goes from +1 to 0, then −1. (+1/0) lies 0.82 eV above the valence-band top and 0.35 eV below the conduction-band bottom. (0/−1) lies 1.15 eV above the valence-band top and 0.03 eV below the conduction-band bottom.", "Counting from the valence-band top, the study from r²SCAN's energies, in the same gap, has (+1/0) at 0.82 eV.", "At a charge of +1, it has 4 Se at 2.61 Å, where In had 4 Se at 2.62 Å. At a charge of 0, with one unpaired electron and 81% of the atoms' spin on one Sn and four Se, it has 4 Se at 2.74 Å, where In had 4 Se at 2.62 Å. At a charge of −1, it has 4 Se at 2.85 Å, where In had 4 Se at 2.62 Å.", "Not every starting structure settled in the search for a distortion that traps an electron at a charge of +1, so a lower state at a charge of 0 may have been missed.", "The level (0/−1) lies so near the conduction-band bottom that the charge −1 may not be stable.", "Another form of this crystal is 1 meV per atom lower, so this one may be unstable to a distortion that this supercell can't hold."], "on_the_method": {"known_error": "Twenty donors' levels were 0.13 eV from measured ones on average, but the eight deeper than 0.1 eV were 0.3 off and the worst 1.2."}}, "run_times": {"this_property": ["Our DFT code, r²SCAN single point (8 atoms, 75 k-points): 9 s on 4 vCPUs (Intel Xeon).", "Our DFT code, HSE06 single point with band energies (8 atoms, 75 k-points, bands at 1 k-point): 45 s on 16 vCPUs (Intel Xeon).", "Our DFT code, r²SCAN single point with band energies (8 atoms, 5×5×5 k-mesh, bands at 4 k-points): 9 s on 4 vCPUs (Intel Xeon).", "Our DFT code, r²SCAN DFPT permittivity and Born charges with their ground state (8 atoms, 75 k-points): 17 min on 4 vCPUs (Intel Xeon).", "Our DFT code, r²SCAN DFPT Γ-point phonons with their ground state (8 atoms, 75 k-points): 16 min on 16 vCPUs (Intel Xeon).", "pydefect, finite-size charge corrections, 12 runs: 2 to 3 s each on 4 vCPUs, summing to 27 s.", "Its runs, timed or not, include those on the perfect crystal, and the semilocal search for the defect's structures."]}}